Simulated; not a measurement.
{"formula": "PuBr3F", "space_group": "P1", "property": "band gap", "method": {"name": "HSE06, without phonons or spin–orbit coupling", "program": "dft", "known_error": "We have no test on such magnets, and in our tests on four magnetic dioxides of actinides HSE06 missed the measured gap by 0.3 eV on average."}, "notes": ["HSE06 with spin–orbit coupling isn't set up here for magnets.", "Spin–orbit coupling, which is left out, splits a partly filled f shell, and may change this gap markedly.", "Coordinates of k are in the reciprocal axes of the conventional cell.", "The remaining notes are on the crystal's structure and ground state.", "A partly filled 5f shell has several states in r²SCAN, and a calculation can end in one that is up to 0.1 eV per atom above the lowest, with another gap and another ranking of the magnetic orders.", "r²SCAN puts the filled 5f levels of plutonium too high and the empty ones too low, so the real gap may be much wider than r²SCAN's, as it was by 1.5 to 2 eV in our tests of three dioxides.", "r²SCAN+rVV10 can choose the wrong magnetic order, or give one to a crystal that really has none."], "caution": "The crystal's structure or ground state is in some doubt; see the notes after the results.", "structure": {"cell": {"a": 7.471, "b": 7.47, "c": 6.813, "alpha": 112.31, "beta": 92.28, "gamma": 115.48}, "sites": [["Pu", "1a", 0, 0, 0], ["Pu", "1a", 0.5195, 0.0656, 0.8185], ["Br", "1a", 0.1449, 0.7017, 0.8034], ["Br", "1a", 0.2193, 0.203, 0.7475], ["Br", "1a", 0.3981, 0.2459, 0.2515], ["Br", "1a", 0.3884, 0.8093, 0.3887], ["Br", "1a", 0.824, 0.7731, 0.22], ["Br", "1a", 0.8781, 0.3088, 0.2077], ["F", "1a", 0.7035, 0.8821, 0.7875], ["F", "1a", 0.7199, 0.3076, 0.7522]], "relaxed_in": "r²SCAN+rVV10", "starting_structure": "a calculated one from the Alexandria database"}, "values": {"band_gap_eV": 1.55, "gap_type": "direct", "valence_top_at": "zone-boundary point k = (0, 0.5, 0)", "conduction_bottom_at": "zone-boundary point k = (0, 0.5, 0)", "least_direct_gap_eV": 1.55, "band_gap_with_spin_orbit_eV": null}, "ground_state": {"method": "r²SCAN+rVV10", "program": "dft", "energy_above_hull_meV_per_atom": 118, "band_gap_eV": 0.69, "band_gap_with_spin_orbit_eV": 0.65, "magnetic_order": "ferromagnetic", "kind_of_order_is_decided_in_this_method": false}, "notes_on_the_results": {"notes": ["Both edges belong to the majority spin.", "The remaining notes are on the crystal's structure and ground state.", "The crystal's relaxation moved far from the starting structure.", "The ground state's moments on plutonium are the spins alone, without the orbital moments that spin–orbit coupling brings. The real moments on plutonium, and their order, may be quite different, or they may vanish.", "The magnetic order is undecided, since the lowest states are too close to rank with confidence.", "The gap depends on the order: in r²SCAN+rVV10 and on the same k-points, another state, with opposed spins and no net moment, has a gap that is 0.09 eV wider."]}, "run_times": {"this_property": ["HSE06 single point with band energies (10 atoms, 3×3×3 k-mesh, bands at 7 k-points, spin-polarised): 16 min on 16 vCPUs (Intel Xeon).", "PBEsol+U single point, 2 runs (10 atoms, 8 k-points, spin-polarised): 31 s to 1.7 min each on 4 vCPUs (Intel Xeon).", "PBEsol+U search for the lowest filling of the orbitals (10 atoms, 8 k-points, spin-polarised, light settings): 77 s on 4 vCPUs (Intel Xeon).", "HSE06 single point (10 atoms, 3×3×3 k-mesh, spin-polarised): 4.8 min on 16 vCPUs (AMD EPYC).", "Together these used 5.8 vCPU-hours."]}}